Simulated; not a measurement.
{"material": "amorphous Hf₁O₁.₂₂N₀.₅₂ on Si₃Ge", "family": "amorphous insulators on silicon, germanium and other cubic channels", "design": {"channel": "Si3Ge", "host": "Hf", "guest": "Hf", "share": 0.5, "nitrogen": 0.3}, "what": "one periodic stack of amorphous Hf₁O₁.₂₂N₀.₅₂ and Si₃Ge(001), with two interfaces", "formula": "Hf42Ge24N26O61Si64", "method": "A stack is periodic, with two abrupt interfaces on Si₃Ge(001), and has no native oxide, interlayer, hydrogen or fixed charge. The insulator has just enough extra anions to take the electrons of the faces' cut bonds. The channel is an unstrained, ordered cell of eight atoms, and not a random alloy. The insulator was melted and quenched between the faces by the learned potential PET-MAD, with every mass set to 25 u, under restraints that keep the channel whole, its back bonds free of anions, the anions apart and the film unpolarised. Then r²SCAN relaxed it for up to about eight steps at one k-point, with the channel's inner planes held, and lined up the two sides by the potentials at their atoms. The insulator's edges are medians over 6 cells of the glass alone, which PET-MAD quenched and r²SCAN relaxed. They are from PBE0 with 1/ε∞ of exact exchange, in one snapshot of PET-MAD's zero-point and 300 K vibrations. The channel's edges are HSE06's at r²SCAN's lattice, with the valence edge raised as spin–orbit coupling raises r²SCAN's. The code is our DFT code, but for the channel's lattice and spin–orbit shift and the glass's ε∞, which are VASP's.", "check_against_measurements": {"summary": "This method failed its check, against internal photoemission from one group on 12 channels and photoemission from seven groups on silicon. Between channels, a change in the insulator's conduction edge over the channel's valence edge was 0.68 eV off (root mean square), where 0.5 was allowed and predicting no change gives 0.70. A change of insulator was 0.69 eV off for electrons, against 0.64, and 0.87 for holes, against 0.92. Without silica, both were about twice as far off as predicting no change. Against internal photoemission, the conduction edges of insulators other than silica lay 0.5 eV too low on silicon, on average, and 0.5 eV too high on germanium. Barriers for holes were 0.7 eV too high on average, and Al₂O₃'s and HfO₂'s on silicon 0.9 to 2.3 eV too high. Nine of the alloy channels weren't compared, SiGe among them. The channel's gap, which the barrier for electrons subtracts, is unchecked, as are the density, the permittivity and the bonds.", "properties": {}}, "caveats": ["The potential feels no long-range field, and it sets where the ions near the interface end up, and so the interface's dipole. Melting eight pairs again in r²SCAN moved their mean barriers by up to 0.7 eV, and the standard errors leave that out.", "A stack has a gap if r²SCAN gives it over 0.3 eV at its one k-point. The others are averaged in, and the mean is unsound if they are the majority.", "By our own rule, a cell is partly crystallised if its cations' strongest Bragg peak is over half a perfect crystal's. Glassy ones have 0.15 to 0.4 of it, and some lie between.", "The hybrid's gaps of these glasses can miss those of real films by about 2 eV either way. Silica's is 9.9 eV against a measured 8.9 (Afanas'ev and Stesmans, 2000)."], "against_photoemission": "This very pair wasn't compared. In the check's HfO₂ on Si, the insulator's conduction edge over the channel's valence edge is 0.65 eV below the median of 3 series of measurements (whose values span 0.1 eV), and the barrier for holes is 1.12 eV above the median of 6 series of measurements (whose values span 0.6 eV). Nitrogen moves the valence edge, and this design may miss by another amount.", "this_stack": {"electron_barrier_ev": 1.565, "hole_barrier_ev": 1.827, "r2scan_gap_at_one_k_point_ev": 0.591}, "mean_of_all_stacks": {"electron_barrier_ev": 1.477, "hole_barrier_ev": 1.916, "percent_with_a_gap": 70.0}, "partly_crystallised": false, "strongest_bragg_peak_of_the_cations": 0.427, "mean_atom_of_the_channel_faces": {"bonds_to_insulator_anions": 1.938, "bonds_to_insulator_cations": 0.0, "bonds_along_the_face": 0.0, "share_with_under_four_bonds": 0.062}, "largest_force_left_ev_angstrom": 0.126, "quench_ps": 13.8, "structure_from_learned_potential": {"lattice_angstrom": [[10.99, 0.0, 0.0], [0.0, 10.99, 0.0], [0.0, 0.0, 29.5]], "sites_fractional": [["Si", 0.984, 0.9794, 0.4546], ["Si", 0.2681, 0.2732, 0.4731], ["Si", 0.9797, 0.5236, 0.4741], ["Si", 0.2182, 0.695, 0.4714], ["Si", 0.5254, 0.0289, 0.4725], ["Si", 0.7374, 0.2306, 0.4626], ["Si", 0.4828, 0.4734, 0.4647], ["Si", 0.7682, 0.7837, 0.4639], ["Ge", 0.1081, 0.3757, 0.4281], ["Si", 0.3795, 0.1329, 0.4248], ["Ge", 0.1335, 0.8548, 0.4216], ["Si", 0.3685, 0.6139, 0.421], ["Ge", 0.621, 0.3667, 0.4177], ["Si", 0.8756, 0.126, 0.4132], ["Ge", 0.6102, 0.8769, 0.4218], ["Si", 0.8761, 0.6373, 0.4194], ["Si", 0.0034, 0.2538, 0.3728], ["Ge", 0.2554, 0.0014, 0.3764], ["Si", 0.0004, 0.7498, 0.3709], ["Ge", 0.2406, 0.492, 0.3743], ["Si", 0.4951, 0.2442, 0.3715], ["Ge", 0.7429, 0.9954, 0.3715], ["Si", 0.4922, 0.7449, 0.3747], ["Ge", 0.7515, 0.5029, 0.3741], ["Si", 0.1236, 0.1264, 0.326], ["Si", 0.3764, 0.3736, 0.326], ["Si", 0.1236, 0.6264, 0.326], ["Si", 0.3764, 0.8736, 0.326], ["Si", 0.6236, 0.1264, 0.326], ["Si", 0.8764, 0.3736, 0.326], ["Si", 0.6236, 0.6264, 0.326], ["Si", 0.8764, 0.8736, 0.326], ["Si", 0.9986, 0.0014, 0.2804], ["Si", 0.2514, 0.2486, 0.2804], ["Si", 0.9986, 0.5014, 0.2804], ["Si", 0.2514, 0.7486, 0.2804], ["Si", 0.4986, 0.0014, 0.2804], ["Si", 0.7514, 0.2486, 0.2804], ["Si", 0.4986, 0.5014, 0.2804], ["Si", 0.7514, 0.7486, 0.2804], ["Ge", 0.1236, 0.3736, 0.2339], ["Si", 0.3764, 0.1264, 0.2339], ["Ge", 0.1236, 0.8736, 0.2339], ["Si", 0.3764, 0.6264, 0.2339], ["Ge", 0.6236, 0.3736, 0.2339], ["Si", 0.8764, 0.1264, 0.2339], ["Ge", 0.6236, 0.8736, 0.2339], ["Si", 0.8764, 0.6264, 0.2339], ["Si", 0.9986, 0.2486, 0.1863], ["Ge", 0.2514, 0.0014, 0.1863], ["Si", 0.9986, 0.7486, 0.1863], ["Ge", 0.2514, 0.5014, 0.1863], ["Si", 0.4986, 0.2486, 0.1863], ["Ge", 0.7514, 0.0014, 0.1863], ["Si", 0.4986, 0.7486, 0.1863], ["Ge", 0.7514, 0.5014, 0.1863], ["Si", 0.1236, 0.1264, 0.1397], ["Si", 0.3764, 0.3736, 0.1397], ["Si", 0.1236, 0.6264, 0.1397], ["Si", 0.3764, 0.8736, 0.1397], ["Si", 0.6236, 0.1264, 0.1397], ["Si", 0.8764, 0.3736, 0.1397], ["Si", 0.6236, 0.6264, 0.1397], ["Si", 0.8764, 0.8736, 0.1397], ["Si", 0.0018, 0.9968, 0.0916], ["Si", 0.2493, 0.2485, 0.0901], ["Si", 0.9954, 0.4988, 0.093], ["Si", 0.2511, 0.7487, 0.0971], ["Si", 0.4998, 0.0019, 0.0921], ["Si", 0.7625, 0.2437, 0.0921], ["Si", 0.5026, 0.4949, 0.0938], ["Si", 0.7502, 0.755, 0.0937], ["Ge", 0.1104, 0.3696, 0.0416], ["Si", 0.379, 0.124, 0.0426], ["Ge", 0.1364, 0.8684, 0.047], ["Si", 0.3772, 0.6303, 0.0523], ["Ge", 0.6347, 0.37, 0.0471], ["Si", 0.8884, 0.1227, 0.0409], ["Ge", 0.6282, 0.8788, 0.0436], ["Si", 0.8719, 0.6277, 0.0485], ["Si", 0.0287, 0.2223, 0.9871], ["Ge", 0.2985, 0.9497, 0.9961], ["Si", 0.0144, 0.7326, 0.0048], ["Ge", 0.2236, 0.5338, 0.0034], ["Si", 0.5152, 0.2462, 0.9991], ["Ge", 0.7221, 0.0386, 0.9906], ["Si", 0.5028, 0.7394, 0.0032], ["Ge", 0.7192, 0.5348, 0.998], ["N", 0.1077, 0.6022, 0.4947], ["O", 0.9907, 0.7079, 0.8927], ["N", 0.2256, 0.2233, 0.5249], ["Hf", 0.0401, 0.3384, 0.8329], ["O", 0.4653, 0.3418, 0.7705], ["O", 0.3047, 0.5036, 0.7398], ["O", 0.9696, 0.4562, 0.777], ["O", 0.1327, 0.6441, 0.7525], ["Hf", 0.8377, 0.8497, 0.9177], ["O", 0.1438, 0.2276, 0.6126], ["O", 0.2113, 0.7671, 0.8891], ["O", 0.0546, 0.8057, 0.6812], ["Hf", 0.5974, 0.09, 0.8822], ["O", 0.4014, 0.0479, 0.787], ["Hf", 0.4248, 0.3877, 0.7026], ["Hf", 0.3115, 0.6818, 0.781], ["O", 0.0138, 0.0433, 0.504], ["O", 0.28, 0.5192, 0.9432], ["N", 0.3163, 0.5116, 0.5747], ["O", 0.1527, 0.312, 0.6938], ["O", 0.0735, 0.7134, 0.6032], ["N", 0.576, 0.6131, 0.9798], ["O", 0.2901, 0.7464, 0.5162], ["O", 0.39, 0.1985, 0.7128], ["O", 0.4693, 0.6845, 0.9049], ["Hf", 0.5334, 0.1656, 0.7588], ["N", 0.751, 0.5023, 0.8308], ["Hf", 0.6823, 0.8078, 0.6032], ["O", 0.8665, 0.7159, 0.7172], ["O", 0.9253, 0.2716, 0.7076], ["O", 0.6163, 0.7694, 0.672], ["Hf", 0.1736, 0.8708, 0.6345], ["O", 0.929, 0.8181, 0.9737], ["O", 0.8704, 0.9414, 0.7619], ["O", 0.5359, 0.725, 0.5713], ["N", 0.7363, 0.7379, 0.8749], ["O", 0.8179, 0.0632, 0.6915], ["Hf", 0.145, 0.5794, 0.5649], ["Hf", 0.3268, 0.3201, 0.5762], ["N", 0.8914, 0.2233, 0.8216], ["Hf", 0.7203, 0.31, 0.8242], ["O", 0.6082, 0.5006, 0.5929], ["O", 0.1927, 0.0075, 0.8537], ["Hf", 0.8967, 0.1401, 0.7536], ["O", 0.2596, 0.5576, 0.8407], ["O", 0.5006, 0.4754, 0.8688], ["O", 0.7968, 0.6613, 0.6019], ["Hf", 0.1489, 0.5893, 0.8976], ["O", 0.1884, 0.3501, 0.7936], ["Hf", 0.7816, 0.8595, 0.8193], ["O", 0.0337, 0.0015, 0.6208], ["N", 0.1658, 0.8519, 0.7893], ["Hf", 0.3595, 0.3996, 0.8231], ["O", 0.5594, 0.2115, 0.8303], ["Hf", 0.2645, 0.1698, 0.6658], ["O", 0.506, 0.2824, 0.5658], ["O", 0.8166, 0.8688, 0.6478], ["Hf", 0.7377, 0.8939, 0.7117], ["Hf", 0.4435, 0.6015, 0.6111], ["O", 0.4279, 0.0327, 0.8941], ["O", 0.7839, 0.5146, 0.9426], ["Hf", 0.0276, 0.7908, 0.7477], ["N", 0.7149, 0.2314, 0.7585], ["Hf", 0.3812, 0.8474, 0.5599], ["O", 0.8591, 0.9056, 0.4755], ["Hf", 0.373, 0.8511, 0.9012], ["O", 0.1053, 0.6359, 0.9754], ["Hf", 0.1233, 0.459, 0.7352], ["O", 0.4763, 0.5549, 0.676], ["O", 0.3431, 0.3469, 0.6441], ["Hf", 0.7519, 0.3507, 0.706], ["Hf", 0.8566, 0.0438, 0.6257], ["N", 0.5902, 0.3161, 0.6749], ["Hf", 0.0119, 0.3573, 0.6453], ["N", 0.6696, 0.7663, 0.7729], ["O", 0.0743, 0.197, 0.8773], ["N", 0.0113, 0.519, 0.6779], ["N", 0.3417, 0.7709, 0.6251], ["O", 0.366, 0.1355, 0.6075], ["Hf", 0.0772, 0.8475, 0.8529], ["N", 0.7493, 0.0086, 0.9293], ["O", 0.7296, 0.7397, 0.5142], ["Hf", 0.5692, 0.6469, 0.7274], ["O", 0.7765, 0.9434, 0.5693], ["Hf", 0.823, 0.0683, 0.5229], ["N", 0.4232, 0.7881, 0.831], ["N", 0.6443, 0.979, 0.83], ["N", 0.5731, 0.9873, 0.722], ["O", 0.3155, 0.2781, 0.8699], ["O", 0.9243, 0.1516, 0.5703], ["Hf", 0.2353, 0.1387, 0.9033], ["Hf", 0.5221, 0.0952, 0.5755], ["Hf", 0.7209, 0.5707, 0.5401], ["O", 0.4829, 0.5837, 0.7873], ["O", 0.9269, 0.2268, 0.9478], ["N", 0.4151, 0.7771, 0.7344], ["O", 0.6947, 0.1481, 0.5954], ["Hf", 0.6491, 0.3301, 0.6121], ["O", 0.5984, 0.1442, 0.9726], ["Hf", 0.9393, 0.6733, 0.6517], ["O", 0.8212, 0.3526, 0.6359], ["Hf", 0.4646, 0.5112, 0.9344], ["O", 0.0523, 0.4453, 0.5869], ["N", 0.924, 0.9493, 0.8672], ["Hf", 0.1141, 0.1033, 0.5622], ["Hf", 0.4376, 0.8913, 0.6787], ["N", 0.6547, 0.1119, 0.4887], ["O", 0.3777, 0.3779, 0.4841], ["O", 0.2207, 0.9482, 0.5709], ["N", 0.409, 0.834, 0.9721], ["Hf", 0.892, 0.1375, 0.8894], ["O", 0.9354, 0.7327, 0.8057], ["N", 0.8629, 0.4966, 0.5095], ["Hf", 0.8521, 0.5696, 0.8853], ["O", 0.1601, 0.1887, 0.9645], ["O", 0.4665, 0.3427, 0.9615], ["Hf", 0.5631, 0.6522, 0.8466], ["O", 0.0781, 0.1056, 0.7605], ["Hf", 0.5144, 0.8948, 0.7855], ["Hf", 0.22, 0.0257, 0.7869], ["O", 0.2413, 0.972, 0.9393], ["N", 0.2715, 0.9823, 0.6785], ["O", 0.7298, 0.2277, 0.8865], ["N", 0.7094, 0.5178, 0.7291], ["N", 0.4665, 0.9831, 0.5229], ["O", 0.5337, 0.9414, 0.6149], ["N", 0.0171, 0.4717, 0.879], ["Hf", 0.8333, 0.5806, 0.7734], ["O", 0.575, 0.5275, 0.5014]]}, "structure_after_r2scan": {"lattice_angstrom": [[10.99, 0.0, 0.0], [0.0, 10.99, 0.0], [0.0, 0.0, 29.5]], "sites_fractional": [["Si", 0.9851, 0.979, 0.4579], ["Si", 0.2735, 0.2731, 0.4736], ["Si", 0.9825, 0.5214, 0.475], ["Si", 0.219, 0.6954, 0.4717], ["Si", 0.5298, 0.0324, 0.4737], ["Si", 0.7268, 0.2146, 0.4488], ["Si", 0.485, 0.4747, 0.466], ["Si", 0.7728, 0.7847, 0.4643], ["Ge", 0.1118, 0.3749, 0.4297], ["Si", 0.3831, 0.1338, 0.4257], ["Ge", 0.1328, 0.8561, 0.4234], ["Si", 0.3711, 0.6157, 0.4223], ["Ge", 0.6191, 0.3727, 0.4153], ["Si", 0.8905, 0.1251, 0.4126], ["Ge", 0.6119, 0.8758, 0.4235], ["Si", 0.8806, 0.6377, 0.4204], ["Si", 0.0091, 0.2587, 0.3718], ["Ge", 0.2558, 0.0016, 0.3768], ["Si", 0.0014, 0.7509, 0.3712], ["Ge", 0.2427, 0.4937, 0.3748], ["Si", 0.4938, 0.2439, 0.3705], ["Ge", 0.7426, 0.9975, 0.3726], ["Si", 0.4928, 0.7459, 0.3746], ["Ge", 0.7554, 0.5069, 0.3733], ["Si", 0.1236, 0.1264, 0.326], ["Si", 0.3764, 0.3736, 0.326], ["Si", 0.1236, 0.6264, 0.326], ["Si", 0.3764, 0.8736, 0.326], ["Si", 0.6236, 0.1264, 0.326], ["Si", 0.8764, 0.3736, 0.326], ["Si", 0.6236, 0.6264, 0.326], ["Si", 0.8764, 0.8736, 0.326], ["Si", 0.9986, 0.0014, 0.2804], ["Si", 0.2514, 0.2486, 0.2804], ["Si", 0.9986, 0.5014, 0.2804], ["Si", 0.2514, 0.7486, 0.2804], ["Si", 0.4986, 0.0014, 0.2804], ["Si", 0.7514, 0.2486, 0.2804], ["Si", 0.4986, 0.5014, 0.2804], ["Si", 0.7514, 0.7486, 0.2804], ["Ge", 0.1236, 0.3736, 0.2339], ["Si", 0.3764, 0.1264, 0.2339], ["Ge", 0.1236, 0.8736, 0.2339], ["Si", 0.3764, 0.6264, 0.2339], ["Ge", 0.6236, 0.3736, 0.2339], ["Si", 0.8764, 0.1264, 0.2339], ["Ge", 0.6236, 0.8736, 0.2339], ["Si", 0.8764, 0.6264, 0.2339], ["Si", 0.9986, 0.2486, 0.1863], ["Ge", 0.2514, 0.0014, 0.1863], ["Si", 0.9986, 0.7486, 0.1863], ["Ge", 0.2514, 0.5014, 0.1863], ["Si", 0.4986, 0.2486, 0.1863], ["Ge", 0.7514, 0.0014, 0.1863], ["Si", 0.4986, 0.7486, 0.1863], ["Ge", 0.7514, 0.5014, 0.1863], ["Si", 0.1236, 0.1264, 0.1397], ["Si", 0.3764, 0.3736, 0.1397], ["Si", 0.1236, 0.6264, 0.1397], ["Si", 0.3764, 0.8736, 0.1397], ["Si", 0.6236, 0.1264, 0.1397], ["Si", 0.8764, 0.3736, 0.1397], ["Si", 0.6236, 0.6264, 0.1397], ["Si", 0.8764, 0.8736, 0.1397], ["Si", 0.0011, 0.9973, 0.0921], ["Si", 0.2483, 0.2481, 0.0902], ["Si", 0.9961, 0.4976, 0.0935], ["Si", 0.2498, 0.7496, 0.0976], ["Si", 0.4997, 0.0024, 0.0922], ["Si", 0.7615, 0.245, 0.0927], ["Si", 0.5021, 0.4956, 0.0946], ["Si", 0.7502, 0.7557, 0.0942], ["Ge", 0.1119, 0.371, 0.0415], ["Si", 0.3772, 0.1242, 0.0427], ["Ge", 0.1355, 0.8703, 0.0473], ["Si", 0.3775, 0.6313, 0.0537], ["Ge", 0.6343, 0.3727, 0.048], ["Si", 0.8877, 0.1243, 0.042], ["Ge", 0.6289, 0.8796, 0.0439], ["Si", 0.8714, 0.6266, 0.0501], ["Si", 0.027, 0.2234, 0.9886], ["Ge", 0.2989, 0.9491, 0.9966], ["Si", 0.0131, 0.7324, 0.0072], ["Ge", 0.2252, 0.5367, 0.0053], ["Si", 0.5146, 0.2483, 0.0011], ["Ge", 0.7228, 0.0409, 0.9919], ["Si", 0.5013, 0.74, 0.0049], ["Ge", 0.7191, 0.5366, 0.9998], ["N", 0.11, 0.6018, 0.4956], ["O", 0.9941, 0.7092, 0.8952], ["N", 0.2314, 0.2219, 0.5255], ["Hf", 0.0439, 0.3436, 0.834], ["O", 0.4649, 0.3421, 0.7703], ["O", 0.3071, 0.5062, 0.7385], ["O", 0.974, 0.4616, 0.7791], ["O", 0.1359, 0.6445, 0.7542], ["Hf", 0.8393, 0.8527, 0.9197], ["O", 0.1516, 0.23, 0.6124], ["O", 0.2137, 0.7685, 0.8895], ["O", 0.0628, 0.8058, 0.6821], ["Hf", 0.5981, 0.0932, 0.8821], ["O", 0.4062, 0.0484, 0.7885], ["Hf", 0.4274, 0.3891, 0.7025], ["Hf", 0.3156, 0.6822, 0.7818], ["O", 0.012, 0.0459, 0.5069], ["O", 0.2822, 0.5208, 0.9457], ["N", 0.3252, 0.5142, 0.576], ["O", 0.1546, 0.3116, 0.6946], ["O", 0.0801, 0.7154, 0.6044], ["N", 0.5749, 0.6127, 0.9821], ["O", 0.2903, 0.7448, 0.5176], ["O", 0.3967, 0.1983, 0.7124], ["O", 0.475, 0.6844, 0.9057], ["Hf", 0.5364, 0.167, 0.7596], ["N", 0.7535, 0.5094, 0.8331], ["Hf", 0.6892, 0.8079, 0.6054], ["O", 0.8748, 0.7173, 0.719], ["O", 0.93, 0.2737, 0.7095], ["O", 0.6246, 0.7693, 0.6737], ["Hf", 0.1818, 0.8706, 0.6356], ["O", 0.9265, 0.817, 0.9762], ["O", 0.8721, 0.9462, 0.7637], ["O", 0.5433, 0.7293, 0.5722], ["N", 0.7414, 0.7408, 0.8766], ["O", 0.8206, 0.0664, 0.6924], ["Hf", 0.1548, 0.5844, 0.5653], ["Hf", 0.3263, 0.3234, 0.5781], ["N", 0.8931, 0.2311, 0.8226], ["Hf", 0.7207, 0.3158, 0.8248], ["O", 0.6167, 0.5023, 0.594], ["O", 0.1942, 0.0093, 0.8544], ["Hf", 0.8993, 0.1438, 0.7554], ["O", 0.265, 0.5555, 0.8435], ["O", 0.5063, 0.4734, 0.8702], ["O", 0.8035, 0.6626, 0.603], ["Hf", 0.1523, 0.5914, 0.8994], ["O", 0.1932, 0.3524, 0.7947], ["Hf", 0.7858, 0.8636, 0.8209], ["O", 0.0456, 0.0069, 0.6251], ["N", 0.1747, 0.8525, 0.7901], ["Hf", 0.3647, 0.3979, 0.825], ["O", 0.5591, 0.2161, 0.8307], ["Hf", 0.2663, 0.1682, 0.6676], ["O", 0.5065, 0.2831, 0.5685], ["O", 0.8257, 0.8691, 0.6499], ["Hf", 0.7439, 0.8958, 0.7134], ["Hf", 0.4523, 0.6032, 0.6119], ["O", 0.4313, 0.0319, 0.8957], ["O", 0.7836, 0.5143, 0.9443], ["Hf", 0.0367, 0.7929, 0.7485], ["N", 0.7169, 0.2354, 0.7594], ["Hf", 0.3853, 0.8467, 0.5594], ["O", 0.8579, 0.9095, 0.4771], ["Hf", 0.3755, 0.8507, 0.9017], ["O", 0.1059, 0.6372, 0.9781], ["Hf", 0.1267, 0.46, 0.7359], ["O", 0.4833, 0.5559, 0.677], ["O", 0.3433, 0.3479, 0.6457], ["Hf", 0.7559, 0.352, 0.7059], ["Hf", 0.8708, 0.042, 0.6286], ["N", 0.5965, 0.3185, 0.6728], ["Hf", 0.0186, 0.3583, 0.6452], ["N", 0.6765, 0.7642, 0.7756], ["O", 0.075, 0.2003, 0.8785], ["N", 0.0156, 0.5196, 0.6786], ["N", 0.3507, 0.7738, 0.6254], ["O", 0.3677, 0.1338, 0.61], ["Hf", 0.0779, 0.847, 0.8534], ["N", 0.7487, 0.0107, 0.9308], ["O", 0.7368, 0.7388, 0.5146], ["Hf", 0.5738, 0.6467, 0.7287], ["O", 0.7925, 0.9393, 0.5713], ["Hf", 0.8198, 0.0709, 0.529], ["N", 0.427, 0.7869, 0.832], ["N", 0.6476, 0.982, 0.8311], ["N", 0.5792, 0.9866, 0.7238], ["O", 0.3179, 0.2779, 0.8719], ["O", 0.9324, 0.1533, 0.5734], ["Hf", 0.2343, 0.1386, 0.9046], ["Hf", 0.5223, 0.0968, 0.5785], ["Hf", 0.7271, 0.5712, 0.5402], ["O", 0.486, 0.5823, 0.7882], ["O", 0.9257, 0.2267, 0.9491], ["N", 0.4224, 0.7772, 0.7358], ["O", 0.7045, 0.1489, 0.5874], ["Hf", 0.6578, 0.3315, 0.6104], ["O", 0.6003, 0.1471, 0.9757], ["Hf", 0.9459, 0.6756, 0.6525], ["O", 0.8291, 0.3479, 0.6358], ["Hf", 0.4661, 0.5125, 0.9352], ["O", 0.0663, 0.448, 0.5874], ["N", 0.9274, 0.952, 0.8697], ["Hf", 0.121, 0.1045, 0.5625], ["Hf", 0.4456, 0.8935, 0.6803], ["N", 0.6638, 0.1163, 0.4869], ["O", 0.3804, 0.3793, 0.4856], ["O", 0.2265, 0.9485, 0.5716], ["N", 0.4074, 0.8322, 0.9731], ["Hf", 0.894, 0.1412, 0.8896], ["O", 0.9457, 0.7418, 0.8079], ["N", 0.8665, 0.4893, 0.5111], ["Hf", 0.8557, 0.5714, 0.8878], ["O", 0.1575, 0.1858, 0.9663], ["O", 0.4663, 0.3444, 0.9632], ["Hf", 0.5696, 0.6504, 0.8473], ["O", 0.0801, 0.1052, 0.7626], ["Hf", 0.5175, 0.8955, 0.7873], ["Hf", 0.2243, 0.0266, 0.7878], ["O", 0.2414, 0.9719, 0.9399], ["N", 0.2774, 0.9802, 0.6816], ["O", 0.7307, 0.2303, 0.8865], ["N", 0.7149, 0.5168, 0.7318], ["N", 0.4754, 0.9871, 0.525], ["O", 0.5478, 0.9464, 0.6177], ["N", 0.0201, 0.473, 0.8816], ["Hf", 0.8375, 0.5856, 0.7748], ["O", 0.5788, 0.5267, 0.5026]]}, "definitions": "The barrier for holes is the channel's valence edge less the insulator's, and that for electrons is the insulator's conduction edge less the channel's. By our own rule, the glass's valence edge passes over one filled level for every 20 anions, which in oxides usually puts it 0.2 to 0.7 eV under the highest, and with nitrogen can put it further. Its conduction edge passes over up to as many empty levels that are spread over fewer than ten atoms.", "run_times": ["r²SCAN and HSE06 on the channel's crystal in our DFT code (8 atoms): 120 s on 16 vCPUs (Intel Xeon).", "melt, quench and vibrations of the glass with PET-MAD, 6 runs (104 atoms): 945 to 2,884 s each on 4 vCPUs (AMD EPYC, Intel Xeon).", "r²SCAN relaxation of the glass in our DFT code, 6 runs (104 atoms): 218 to 362 s each on 16 vCPUs (AMD EPYC, Intel Xeon).", "levels of the glass in our DFT code, once with HSE06 and twice with dielectric-dependent PBE0, 6 runs (104 atoms): 527 to 971 s each on 16 vCPUs (AMD EPYC, Intel Xeon).", "melt and quench of the insulator on the channel with PET-MAD, 10 runs (217 atoms): 574 to 1,238 s each on 16 vCPUs (AMD EPYC, Intel Xeon).", "r²SCAN relaxation of the stack in our DFT code, 10 runs (217 atoms): 210 to 657 s each on 16 vCPUs (AMD EPYC, Intel Xeon)."]}